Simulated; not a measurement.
{"formula": "EuCo2Al9", "space_group": "P6/mmm", "property": "barrier to an atom's migration", "of": {"atom": "Eu", "mechanism": "vacancy", "path": "the easiest"}, "method": {"name": "r²SCAN in a supercell, on paths from nudged elastic bands in the learned potential PET-OMat", "program": "The DFT code, with UPET 0.3.1 and ASE 3.30 for the paths", "known_error": ""}, "notes": ["The barrier is the least energy, above the lowest form of one isolated vacancy, at which the hops that were found join into an endless path. The energy to make the vacancy, its binding to other defects, and zero-point motion are left out.", "The supercell has 72 atoms and repeats every 11.0 Å, with the crystal's lattice held. The vacancy is neutral, since the crystal is a metal.", "For the vacancy and the saddle, DFT's energy is that of a structure which the potential relaxed and DFT didn't, since DFT's forces on it were already small. Only hops between Eu's own sites were tried, though in an alloy a path through another element's may be lower.", "Each energy has its own size correction, for the strain between the defect and its periodic copies, which the potential finds in a cell of 288 atoms.", "For such a defect a potential can be much farther from DFT than for a simple ion in a salt. PET-OMat takes no spins as input, and learned mostly from parallel ones.", "The search follows a limited number of forms and hops, and can miss a lower path.", "Fixed settings of the search for hops, unless a run says otherwise: BFGS relaxes the defect's forms to 0.015 eV/Å or for 150 steps, whichever comes first. Each hop is first relaxed halfway along, in up to 5 of the roomiest ways past the atoms in between. Only hops that may bear on a barrier, and a few more, get a band, by one of those ways. Another way gets one only if its middle lies below that band's top, so a lower way can be missed. A band starts with 5 to 9 images between its ends, and has springs of 1 eV/Å² and the improved tangent. FIRE moves it to 0.3 eV/Å or for 25 steps, and then, with its top image climbing and looser limits for the others, to 0.04 eV/Å or for 80 steps. A band that passes a resting place is split there. A top image that hasn't settled is then moved on its own, by BFGS. A hop is given up if its ends relax to other places, if over 0.12 eV/Å is left on its top image, or if an atom jumps over 2.2 Å between images. In a larger cell BFGS relaxes each form and saddle to 0.01 eV/Å or for 110 steps, with a saddle kept from moving along its unstable mode, or along its band if none is found. It counts as lost there if its fastest atom's distance to one of its 4 nearest neighbours changes by over 0.3 Å. Any band still running 120 minutes into the search is stopped, and so is any relaxation at 180 minutes.", "Fixed settings of the denser bands in PET-OMat: up to 12 hops that still have no saddle, and may decide the easiest path or the barrier that was asked for, get such bands from two starts, and keep the lower. Those have 7 to 35 images between their ends, whatever number the run has set, and springs of 5 eV/Å². FIRE moves them whole for up to 250 steps, and only then do their top images climb, by BFGS. They are given up 220 minutes into the search, and in this potential the search's other two limits on time are 180 minutes longer than usual.", "Fixed settings of DFT's correction of a hop: it takes up to 10 quasi-Newton steps, which start from the potential's force constants and move no atom over 0.2 Å. They end once the next is predicted to change the energy by under 0.02 eV, or 0.06 after the last that is allowed, and that change is added. A saddle whose first forces reach 0.15 eV/Å (rms) is also tested by a step off it, if any step is left.", "The remaining notes are on the crystal's structure and ground state.", "r²SCAN puts Eu's filled 4f levels too high, which narrows the gap of a compound of divalent Eu or closes it, and its volume can be 5% too small.", "r²SCAN can choose the wrong magnetic order in a metal."], "caution": "The crystal's structure or ground state is in some doubt; see the notes after the results.", "values": {"barrier_eV": 1.88, "path_crosses_the_crystal": "along c", "hops_calculated_in_DFT": [{"between": "two Eu sites", "length_Å": 3.88, "direction": "along c", "saddle_above_the_lowest_form_eV": 1.88}], "neighbours_of_the_moving_atom": {"at_the_limiting_saddle": "6 Al at 3.04 Å", "nearest_other_atom_there": "Al at 4.35 Å", "nearest_Al_there_had_they_not_moved": "2.90 Å", "nearest_Al_when_it_is_on_its_lattice_site": "18 at 3.49 to 3.91 Å"}, "size_correction_in_the_barrier_eV": -0.03, "by_the_learned_potential_alone": {"barrier_eV": 1.91, "energies_along_the_limiting_hop_without_size_correction_eV": [0.0, 0.27, 1.0, 1.64, 1.94, 1.58, 0.93, 0.25, 0.0], "limiting_hop_bows_by_Å": 0.0}}, "structure": {"cell": {"a": 7.818, "c": 3.882}, "sites": [["Eu", "1a", 0, 0, 0], ["Co", "2c", "1/3", "2/3", 0], ["Al", "3f", 0.5, 0, 0], ["Al", "6m", 0.2141, 0.4282, 0.5]], "relaxed_in": "r²SCAN", "starting_structure": "a measured one from the Crystallography Open Database"}, "ground_state": {"method": "r²SCAN", "program": "dft", "energy_above_hull_meV_per_atom": 0, "magnetic_order": "ferromagnetic", "kind_of_order_is_decided_in_this_method": false}, "notes_on_the_results": {"notes": ["The potential's own figures, the neighbours at the saddle and the size corrections come from structures that the learned potential PET-OMat relaxed and DFT didn't. The potential was trained on PBE.", "The supercell's net moment is 34.5 μB with the vacancy at rest, and 34.6 at the saddle, where the moving Eu has 6.9. Each was started from one pattern of spins, and other states of the spins or orbitals, which weren't searched, could shift the barrier.", "On the potential's vacancy and saddle, r²SCAN found forces of 0.06 eV/Å (rms), for which the change from relaxing, under 0.02 eV, was only estimated.", "No barrier is given for all three directions, since Eu's sites don't join up in all three directions by hops of up to 6.3 Å, the longest that the search follows.", "In the supercell the potential has 1.94 eV for the saddle that limits its own easiest path, and on the same structures, with no atom moved, a second potential, MACE-MPA-0, has 1.99 eV.", "The remaining notes are on the crystal's structure and ground state.", "The magnetic order is undecided, since the lowest states are too close to rank with confidence."]}, "run_times": {"this_property": ["The learned potential PET-OMat, relaxations and nudged elastic bands for a vacancy's hops, then single points of the smaller cell in MACE-MPA-0 (71 atoms, at least 1 path, minima and saddles relaxed again with 287 atoms): 1.8 min on 16 vCPUs (AMD EPYC).", "The learned potential PET-OMat, finite-difference Hessian to precondition DFT's steps, 2 runs (71 atoms): 46 to 47 s each on 4 vCPUs (AMD EPYC).", "r²SCAN single point, 2 runs (71 atoms, 50 k-points, spin-polarised): 47 to 93 s each on 16 vCPUs (AMD EPYC).", "Together these used 72 vCPU-minutes."]}}